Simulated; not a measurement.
{"formula": "Rb2PtP2", "space_group": "Cmcm", "property": "Bader charges", "method": {"name": "r²SCAN+rVV10, with Bader's analysis of the density", "program": "our DFT code", "known_error": "In our tests on over 100 crystals, our DFT code's and VASP's mean charges of an element differed by 0.01 e in the median, and by about 0.3 e at most, in perchlorates, where our DFT code's match a calculation with all the electrons."}, "notes": ["A Bader charge is not an oxidation state: in a salt it's usually smaller, and in an alloy it also counts how the atoms share the space.", "Our own script averages the atoms' charges, and gives any maximum of the density on a bond between two like atoms of a non-metal or metalloid to those atoms.", "The values leave out spin–orbit coupling."], "caution": "The crystal's structure or ground state is in some doubt; see the notes after the results.", "values": {"mean_charges_e": {"Rb": 0.77, "Pt": -0.45, "P": -0.54}, "mean_basin_volumes_Å3": {"Rb": 28.5, "Pt": 23.8, "P": 29.9}}, "structure": {"cell": {"a": 6.459, "b": 14.325, "c": 6.082}, "sites": [["Rb", "4c", 0, 0.2105, 0.25], ["Rb", "4c", 0, 0.5814, 0.25], ["Pt", "4a", 0, 0, 0], ["P", "8g", 0.169, 0.8948, 0.25]], "relaxed_in": "r²SCAN+rVV10", "starting_structure": "a calculated one from the Materials Project"}, "ground_state": {"method": "r²SCAN+rVV10", "program": "our DFT code", "energy_above_hull_meV_per_atom": 0, "magnetic_order": "none"}, "notes_on_the_results": {"notes": ["The remaining notes are on the crystal's structure and ground state.", "At its size, the gap in r²SCAN+rVV10 is typically 20 to 40% too narrow, by our tests, and can be under half the real one."]}, "run_times": {"this_property": ["Our DFT code, r²SCAN+rVV10 single point with Bader charges (10 atoms, 144 k-points): 33 s on 4 vCPUs (Intel Xeon)."]}}